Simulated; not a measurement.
{"formula": "Co2SiO4", "space_group": "Pnma", "property": "sound speeds, the Debye temperature, and rough estimates of the thermal conductivity", "method": {"name": "Christoffel's equation for sound, starting from the crystal as relaxed in revPBE+D3", "program": "dft", "in_general": "The elastic constants, from strained cells in the ground state's own method, give the speeds and the Debye temperature. Cahill's model gives the conductivity of a glass, and Slack's formula a rough one for the crystal, with no scattering calculated and the anharmonicity guessed from Poisson's ratio. In our test on 51 measured crystals, with r²SCAN's elastic constants, Slack's was typically off by a factor of 2.6, either way. The ground state's own program gives the stresses. Our own scripts fit the elastic constants to them, and apply the published formulas."}, "caution": "Some of these results are doubtful; see the notes after them.", "values": {"longitudinal_sound_speed_of_a_polycrystal_in_km/s": null, "shear_sound_speed_of_a_polycrystal_in_km/s": null, "Debye_mean_of_the_sound_speeds_in_km/s": null, "highest_sound_speed_in_any_direction_in_km/s": null, "lowest_sound_speed_in_any_direction_in_km/s": null, "acoustic_impedance_of_a_polycrystal_in_MRayl": null, "Debye_temperature_from_the_elastic_constants_in_K": null, "least_lattice_thermal_conductivity_at_300_K_by_Cahill's_model_in_W/(m_K)": null, "lattice_thermal_conductivity_at_300_K_by_Slack's_formula_in_W/(m_K)": null}, "structure": {"cell": {"a": 10.192, "b": 5.965, "c": 4.822}, "sites": [["Co", "4a", 0, 0, 0], ["Co", "4c", 0.2242, 0.25, 0.4904], ["Si", "4c", 0.4044, 0.25, 0.9267], ["O", "4c", 0.055, 0.25, 0.7121], ["O", "4c", 0.4068, 0.25, 0.2661], ["O", "8d", 0.1655, 0.5304, 0.2785]], "relaxed_in": "revPBE+D3", "starting_structure": "a measured one from the Crystallography Open Database"}, "notes_on_the_results": {"notes": ["Sound, from the elastic constants by the DFT code's revPBE+D3: not settled. A strained cell lies 0.8 meV per atom lower than it would if its stress were linear in the strain, so the stresses give no reliable elastic constants. That can happen where a strain lets an open shell's orbitals or spins settle into another state, or where the crystal is near an instability."], "on_the_method": {"caveats": ["D3's coefficients change steeply with this crystal's size, which may have given it a false cell, energy, modulus or magnetic order."]}}, "run_times": {"this_calculation": ["revPBE+D3 relaxation in a fixed cell for the elastic constants, 9 runs (56 atoms, 160 k-points, spin-polarised): from 9.3 min (8 steps) to 2.8 h (18 steps) on 16 vCPUs, summing to 10 h.", "revPBE+D3 relaxation in a fixed cell for the elastic constants, with its SCF unconverged, 2 runs (56 atoms, 160 k-points, spin-polarised): 11 to 12 min each on 16 vCPUs (AMD EPYC).", "revPBE+D3 single point for the elastic constants (56 atoms, 160 k-points, spin-polarised): 2.4 min on 16 vCPUs (AMD EPYC).", "Together these used 169 vCPU-hours."]}}